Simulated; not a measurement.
{"step": "cyclo[CCHCHCHCHCH]* → cyclo[CCCHCHCHCH]* + H*", "face": "Ru(10-15)", "about": "Part of a network of reactions for the thermal atomic layer deposition of Ru on itself. The slab was cut from the crystal at rev-vdW-DF2's lattice (a = 2.711, c = 4.276 Å), and is 7.2 Å thick, with its lowest 50% of atoms held. It has narrow (0001) terraces, between steps of both close-packed sorts. In rev-vdW-DF2's tests of this slab with Cl, CO and an adatom, a finer k-mesh than the energies' moved an energy of adsorption by up to 0.01 eV (0.6%), a wider cell (where the site was the same) by 0.01 eV (0.6%), and more held layers by 0.13 eV (7.0%), where the percentages are of those energies' mean size.", "method": "Plane-wave PAW DFT in our DFT code. rev-vdW-DF2 made the structures and vibrations, from starts that learned potentials proposed, and r²SCAN+rVV10, optB88-vdW and RPBE are single points on those structures. optB88-vdW is close kin to rev-vdW-DF2, so their agreement shows little, and RPBE has no dispersion, so it binds large fragments too weakly. A star marks what is adsorbed. Each fragment is alone in its cell on a clean face, where a film that grows is crowded and rough. Energies are electronic, with no zero-point energy unless they say so. The slab is Ru80, with its lowest 40 atoms held, in a cell of 1.35 nm² by 25 Å, with a dipole correction. Its k-mesh is 2×2 shifted for structures and 3×3 for energies, which are extrapolated from a Gaussian smearing of 0.2 eV. Each energy had a search for lower electronic states. rev-vdW-DF2's also tested for a magnet, and the other methods have spin only where it found one. Wavenumbers are with the slab held still, so by the reduced mass the stretch of a bond to one of its atoms is too low, by up to about half where that atom is much the lighter. Reactants and products are each at their lowest found, and apart, from runs that aren't among those timed here. Atoms count as bonded within 1.22 times the sum of their covalent radii plus 0.1 Å, and hollows of different stacking aren't told apart.", "search": "The learned potential PET-MAD began 18 scans and 40 guesses with the bonds half made, and refined the lowest, which it also tried at 24 other places. Another learned potential climbed from 32 copies of the lowest tops. DFT tried 3 of the lowest paths, and a lower one may exist. Moves between sites and conformers are taken to be faster than the step. One calculator jumped between all these structures, which is the likely cause of any warning on its trajectory's energy.", "known_errors": ["Against 15 barriers of small molecules on Ru, Rh, Ir and NiAl, derived from measurements (three are those of functionals that match molecular beams, one of them RPBE), the mean absolute error was 0.41 eV (46% of the mean size) in rev-vdW-DF2, 0.50 (55%) in r²SCAN+rVV10, 0.35 (39%) in optB88-vdW and 0.16 (18%) in RPBE. On average rev-vdW-DF2 put the 7 from the gas 0.56 eV (77%) too low, the 5 splittings on the surface 0.29 eV (31%) too low and the 3 recombinations 0.28 eV (22%) too high. In rev-vdW-DF2, 29 differences between them of over 0.2 eV (0.87 on average) were 58% off, and 86% had the right sign. So rev-vdW-DF2 missed our pass mark (0.2 eV and 25%, with differences under 50% off and 85% right in sign). RPBE met it. Trends between faces are barely tested. No measured case had a halogen, a precursor or a large ligand, or was on Mo or a silicide.", "A random 162 steps were searched again on PET-MAD alone, about three times as hard and from another seed. In rev-vdW-DF2 its top was over 0.1 eV lower (about 14% of a typical barrier) in 24, and that much higher in 11. Only 10 of the lower ones were converged saddles that lead to the products, and those were at most 0.5 eV lower.", "As a test of the program alone, VASP made r²SCAN+rVV10 single points on the same structures for 1099 steps of smaller fragments without spin. Its barriers differed from our DFT code's by a mean 0.004 eV (0.6% of their mean size), and by at most 0.03."], "outcome": "The top is a saddle that was converged on DFT's forces, with a negative curvature along its mode. DFT relaxations from its two sides gave the structures before and after it. Those could stop at 0.05 eV/Å, so either may be a shelf and no true minimum.", "top_above_the_reactants_eV": {"rev-vdW-DF2": 0.77, "r²SCAN+rVV10": 0.84, "optB88-vdW": 0.82, "RPBE": 0.81, "range": "0.07 eV, 9% of their mean size (0.07 eV without RPBE)"}, "reaction_energy_eV": {"rev-vdW-DF2": 0.05, "r²SCAN+rVV10": 0.12, "optB88-vdW": 0.07, "RPBE": 0.03, "range": "0.09 eV, of values near zero (0.07 eV without RPBE)", "signs": "too near zero to tell"}, "rates": {"about": "By transition-state theory, at kT/h over the highest in free energy of the top and the two sides, with no tunnelling, diffusion or count of equivalent paths. Where two fragments meet, a constant is per site, and is to be multiplied by both coverages. The adsorbate's atoms vibrate harmonically on a rigid slab, with imaginary modes and those under 50 cm⁻¹ raised to that, which understates the entropy of what is loosely bound.", "°C": [200, 300, 400], "forward": {"rev-vdW-DF2_zero_point_change_to_the_top_eV": -0.17, "rev-vdW-DF2_prefactor_over_the_top_at_300_°C_per_s": "1.0e+13", "log10_rate_constant_per_s": {"rev-vdW-DF2": [6.5, 7.7, 8.6], "r²SCAN+rVV10": [5.8, 7.1, 8.1], "optB88-vdW": [6.0, 7.3, 8.2], "RPBE": [6.1, 7.4, 8.3], "range": [0.7, 0.6, 0.5], "range_without_RPBE": [0.7, 0.6, 0.5]}}, "backward": {"rev-vdW-DF2_zero_point_change_to_the_top_eV": -0.05, "rev-vdW-DF2_prefactor_over_the_top_at_300_°C_per_s": "1.5e+13", "log10_rate_constant_per_s": {"rev-vdW-DF2": [6.0, 7.3, 8.2], "r²SCAN+rVV10": [6.0, 7.3, 8.3], "optB88-vdW": [5.7, 7.1, 8.0], "RPBE": [5.4, 6.8, 7.8], "range": [0.6, 0.5, 0.5], "range_without_RPBE": [0.3, 0.2, 0.3]}}}, "in_rev-vdW-DF2": {"apart": {"cyclo[CCHCHCHCHCH]*": "C to 3 Ru; C to 1 Ru (×4); C to 2 Ru", "cyclo[CCCHCHCHCH]*": "C to 2 Ru (×2); C to 1 Ru (×4)", "H*": "H to 2 Ru"}, "along_the_path": {"before": {"eV_against_the_top_on_the_structures_mesh": -0.77, "parting_C10–H11_Å": 1.1, "bonded": "C to 3 Ru; C to 1 Ru (×4); C to 2 Ru"}, "top": {"eV_against_the_top_on_the_structures_mesh": 0.0, "parting_C10–H11_Å": 1.62, "bonded": "C to 2 Ru (×2); C to 1 Ru (×4); H to 1 Ru"}, "after": {"eV_against_the_top_on_the_structures_mesh": -0.67, "parting_C10–H11_Å": 3.1, "bonded": "C to 3 Ru; C to 1 Ru (×4); C to 2 Ru; H to 3 Ru"}}, "at_the_top": {"bonds_to_the_slab_Å": {"C1–Ru(s)": [2.01, 2.33], "C2–Ru(s)": [2.43], "C4–Ru(s)": [2.32], "C6–Ru(s)": [2.18], "C8–Ru(s)": [2.34], "C10–Ru(s)": [2.12, 2.22], "H11–Ru(s)": [1.68]}, "own_bonds_Å": {"C1–C2": 1.46, "C2–C4": 1.44, "C4–C6": 1.44, "C6–C8": 1.43, "C1–C10": 1.45, "C8–C10": 1.46}, "bader_charge_e": -0.81, "bader_charges_e": {"C1": -0.28, "C2": -0.12, "C4": -0.13, "C6": -0.12, "C8": -0.1, "C10": -0.22}, "work_function_eV": {"clean": 4.87, "with_it": 4.42}, "d_band_centre_of_the_bonded_atoms_when_clean_eV": -1.45, "largest_move_of_a_slab_atom_Å": 0.21, "wavenumbers_cm-1": "856i 103 199 224 231 292 305 423 450 466 556 600 619 711 753 790 842 870 920 958 996 1105 1107 1229 1296 1300 1372 1385 1776 2983 3009 3059 3067", "structure_Å": "C1 0.00 0.00 0.42; C2 0.79 1.05 1.05; H3 0.29 1.98 1.33; C4 1.99 0.67 1.75; H5 2.44 1.37 2.45; C6 2.31 -0.73 1.92; H7 3.06 -1.00 2.66; C8 1.53 -1.76 1.31; H9 1.65 -2.80 1.66; C10 0.34 -1.40 0.53; H11 -0.85 -2.37 1.05; Ru(s) 0.81 -1.05 -1.50; Ru(s) -1.66 0.09 -0.71; Ru(s) 2.80 1.86 -0.07; Ru(s) 3.17 -0.84 -0.08; Ru(s) -1.18 -2.58 -0.58"}}, "run_times": ["a search for a fragment's poses with the learned potential PET-MAD (91 atoms): 623 s on 16 vCPUs (AMD EPYC).", "a search for a step's saddles with the learned potential PET-MAD (91 atoms): 816 s on 16 vCPUs (Intel Xeon).", "rev-vdW-DF2 search for a saddle and its ends in our DFT code, with the learned potential PET-MAD choosing the steps, 2 runs (91 atoms): 880 to 1,326 s each on 16 vCPUs (AMD EPYC, Intel Xeon).", "rev-vdW-DF2 relaxation of a slab in our DFT code (80 atoms): 45 s on 16 vCPUs (AMD EPYC).", "rev-vdW-DF2 single point on a slab in our DFT code, with a search for lower electronic states, 3 runs (80 to 91 atoms): 31 to 482 s each on 16 vCPUs (AMD EPYC).", "r²SCAN+rVV10 single point on a slab in our DFT code, with a search for lower electronic states, 2 runs (80 to 91 atoms): 170 to 211 s each on 16 vCPUs (AMD EPYC).", "optB88-vdW single point on a slab in our DFT code, with a search for lower electronic states, 2 runs (80 to 91 atoms): 45 to 66 s each on 16 vCPUs (AMD EPYC).", "RPBE single point on a slab in our DFT code, with a search for lower electronic states, 2 runs (80 to 91 atoms): 39 to 52 s each on 16 vCPUs (AMD EPYC).", "searches for saddles and their ends with a learned potential, and not DFT (91 atoms): 18 s on one shared H100.", "rev-vdW-DF2 force constants of an adsorbate by finite differences in our DFT code, 2 runs (91 atoms): 743 to 784 s each on 16 vCPUs (AMD EPYC)."]}